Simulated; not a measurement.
{"formula": "Ca2B2O5", "space_group": "P2_1/c", "property": "Seebeck coefficient against doping and temperature", "of": {"carriers": "holes"}, "method": {"name": "Boltzmann equation at a constant relaxation time, on HSE06's bands with spin–orbit coupling, as our own script fitted them to its levels and r²SCAN's", "program": "The DFT code and BoltzTraP2 26.3.1", "known_error": "In our only tests with gaps over 1 eV in r²SCAN, on three oxides and TiCoSb, whose gaps reach 2.2 eV, it fell short of all 14 measured coefficients, typically by a third. Our checks add no k-points between the lines that a note describes, so a value can occasionally be off by several times what they show, above all where many bands cross near an edge, as in a supercell."}, "notes": ["Each mass is that of one parabolic band with as many holes and the same conductivity or Seebeck coefficient.", "While one sign of carrier conducts, the coefficient depends on how the relaxation time changes with energy, and not on its length. The second set of values has scattering in proportion to the density of states, which in doped crystals missed measurements by more, nearly always falling short, and sometimes had the wrong sign.", "The highest power factor is sought among the dopings of 10¹⁷ to 10²¹ per cm³ that give the coefficient the carriers' own sign, and leave the Fermi level within 0.5 eV of the gap.", "Doping only moves the Fermi level in the static crystal's bands, which is crude at 10²¹ per cm³. Phonon drag and polarons are left out, and whether the crystal can be so doped or so heated isn't calculated.", "The remaining notes are on the crystal's structure and ground state.", "The gap in r²SCAN is typically 20 to 30% too narrow, by our tests."], "caution": "Some of these results are doubtful; see the notes after them.", "structure": {"cell": {"a": 7.188, "b": 5.171, "c": 11.499, "beta": 93.23}, "sites": [["Ca", "4e", 0.119, 0.0621, 0.3673], ["Ca", "4e", 0.3756, 0.6, 0.1656], ["B", "4e", 0.1626, 0.0608, 0.0886], ["B", "4e", 0.3449, 0.5762, 0.4042], ["O", "4e", 0.0914, 0.5824, 0.6747], ["O", "4e", 0.1439, 0.1805, 0.5712], ["O", "4e", 0.2702, 0.5954, 0.5147], ["O", "4e", 0.3546, 0.1473, 0.8441], ["O", "4e", 0.3932, 0.695, 0.857]], "relaxed_in": "r²SCAN", "starting_structure": "a measured one from the Crystallography Open Database"}, "values": {"net_doping_per_cm3": [1e+18, 1e+19, 1e+20, 1e+21], "seebeck_coefficient_microvolt_per_K": {"300 K": [710, 511, 314, 118], "600 K": [752, 553, 354, 150], "900 K": [772, 574, 375, 172]}, "seebeck_coefficient_with_scattering_by_density_of_states_microvolt_per_K": {"300 K": [693, 495, 302, 136], "600 K": [756, 558, 360, 157], "900 K": [771, 573, 374, 168]}, "seebeck_coefficient_by_axis_microvolt_per_K": {"best conducting": {"300 K": [718, 520, 322, 122], "600 K": [754, 555, 356, 150], "900 K": [770, 571, 372, 167]}, "second": {"300 K": [645, 447, 248, 50], "600 K": [718, 520, 323, 141], "900 K": [790, 592, 395, 215]}, "third": {"300 K": [null, null, null, null], "600 K": [null, null, null, null], "900 K": [null, null, null, null]}}, "conductivity_over_relaxation_time_1e18_per_ohm_m_s": {"300 K": [0.0083, 0.083, 0.82, 7.6], "600 K": [0.007, 0.07, 0.7, 6.5], "900 K": [0.0056, 0.056, 0.56, 5.1]}, "conductivity_over_relaxation_time_by_axis_1e18_per_ohm_m_s": {"best conducting": {"300 K": [0.022, 0.22, 2.2, 21], "600 K": [0.02, 0.2, 1.9, 18], "900 K": [0.016, 0.16, 1.6, 14]}, "second": {"300 K": [0.0025, 0.024, 0.23, 1.3], "600 K": [0.0013, 0.013, 0.13, 0.98], "900 K": [0.001, 0.01, 0.1, 0.9]}, "third": {"300 K": [null, null, null, null], "600 K": [null, null, null, null], "900 K": [null, null, null, null]}}, "fermi_level_below_the_valence_band_top_eV": {"300 K": [-0.15, -0.09, -0.03, 0.05], "600 K": [-0.35, -0.23, -0.11, 0.03], "900 K": [-0.57, -0.39, -0.21, -0.01]}, "conductivity_mass_in_electron_masses": {"300 K": [3.4, 3.4, 3.4, 3.7], "600 K": [4.0, 4.0, 4.0, 4.4], "900 K": [5.0, 5.0, 5.0, 5.5]}, "seebeck_mass_in_electron_masses": {"300 K": [5.3, 5.3, 5.3, 4.4], "600 K": [3.7, 3.7, 3.6, 3.0], "900 K": [2.9, 2.9, 2.9, 2.5]}, "highest_power_factor_over_relaxation_time_1e10_W_per_m_K2_s": {"300 K": 12, "600 K": 16, "900 K": 15}, "doping_at_that_power_factor_per_cm3": {"300 K": 5e+20, "600 K": 6e+20, "900 K": 8e+20}, "seebeck_coefficient_at_that_power_factor_microvolt_per_K": {"300 K": 177, "600 K": 192, "900 K": 196}, "gap_of_these_bands_eV": 6.61}, "ground_state": {"method": "r²SCAN", "program": "dft", "energy_above_hull_meV_per_atom": 5, "magnetic_order": "none"}, "notes_on_the_results": {"notes": ["The bands are r²SCAN's, corrected by a fit to HSE06's own levels at 36 k-points. Near the edges the fit misses a point that is left out of it by about 3 meV, on average.", "The bands have a gap of 6.61 eV, against a gap of 5.48 eV in r²SCAN with spin–orbit coupling.", "Within 0.3 eV of their top, the valence bands have maxima at Γ (one valley), at the zone-boundary point k = (0.5, 0, −0.5) (one valley, 0.04 eV lower) and at the zone-boundary point k = (0.5, 0.5, 0) (one valley, 0.26 eV lower). Here k is in the reciprocal axes of the conventional cell. Valleys with a barrier of under 15 meV between them count as one. Where two bands cross, the interpolation can make the crossing look like a valley.", "The sums count the calculated bands' states within 1.2 eV of the band edges, with BoltzTraP2's limit on the Fermi function's argument (fd._FD_XMAX) set to 60. For the second set, our script finds the mean squared velocity at each energy in bins of 0.005 meV, on up to eight randomly shifted k-meshes.", "BoltzTraP2 interpolated the bands from 663 k-points that symmetry leaves distinct, and misses further points near the edges by about 1 meV. The crystal's lattice planes lie up to 11.5 Å apart, so each k-point near a band edge was put on a line of 16 across the zone, at right angles to those planes. As a check, the sums were repeated with lines of half as many, and with a Fourier series that is smoother from one line to the next, each time with other random shifts. That changes the given tables of Seebeck coefficients and conductivities by 5% or less, with a coefficient's size taken as at least 86 μV/K and at most 500. Any that it changes by over 5%, or doesn't give, is null, as is an axis's coefficient wherever its conductivity is. So is any mass or power factor that rests on one, or itself changes by over 10%, or whose best doping isn't settled. The values along an axis are null wherever it conducts under 2% as well as the best, since the fit's errors of a few meV can exceed the bands' own dispersion along it.", "The values without an axis are for grains of all orientations side by side. In so low a symmetry the axes are the conductivity's principal ones, which are found anew at each doping and temperature. It can conduct under 5% as well along the third as it does at best, so the coefficient there is of little use.", "The remaining notes are on the crystal's structure and ground state.", "The crystal lies 5 meV per atom above another structure of this formula, a measured one (COD 9017592) in space group P2_1/c too but with its atoms arranged differently."]}, "run_times": {"this_property": ["r²SCAN+SOC single point with band energies, 5 runs (36 atoms, 24 k-points): from 18 s (bands at 6 k-points) to 87 s (bands at 35 k-points) on 16 vCPUs, summing to 4.1 min.", "Gaussian-process model of a hybrid's correction to the bands, 3 runs: 1 to 2 s each on 4 vCPUs, summing to 5 s.", "HSE06+SOC single point with band energies, 5 runs (36 atoms, 12 k-points, bands at 6 k-points, light settings): 57 s to 3.6 min each on 32 vCPUs, summing to 9.2 min.", "r²SCAN+SOC single point with band energies, 8 runs (36 atoms, 24 k-points): from 3.0 min (bands at 67 k-points) to 6.7 min (bands at 66 k-points) on 16 vCPUs (Intel Xeon), summing to 32 min.", "BoltzTraP2, band interpolation and Boltzmann transport, 3 runs (36 atoms, 22 bands): from 32 s (337 irreducible k-points) to 41 s (663 irreducible k-points) on 4 vCPUs (AMD EPYC), summing to 1.8 min.", "BoltzTraP2, band interpolation and search for valleys (36 atoms, 22 bands, 138 irreducible k-points): 4 s on 4 vCPUs (AMD EPYC).", "Together these used 15 vCPU-hours."]}}